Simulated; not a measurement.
{"formula": "Hf5CoZn4", "space_group": "P4/mmm", "property": "electric field gradients and quadrupole couplings", "method": {"name": "r²SCAN", "program": "dft", "known_error": "In our tests on 74 crystals, none a known magnet or with a U, 83 quadrupole couplings lay typically 10% from the measured ones, but small ones can be far off, and in four salts with nearly degenerate d orbitals Fe's Mössbauer splittings were mostly 1.6 to 3 times too large."}, "notes": ["The gradients are for atoms at rest. Vzz is the tensor's principal value of largest size. A coupling is the size of eQVzz/h, for the isotope's tabulated quadrupole moment Q (Stone, IAEA, INDC(NDS)-0833, 2021). A site's number counts its element's sites in the structure's order.", "Spin–orbit coupling is left out, which can move the gradients at and beside Hf. In our tests it moved some heavy elements' by next to nothing, and Bi's in Bi₂Se₃ by over half.", "The gradients are those of the magnetic state, whose order, uneven filling of the orbitals or slight distortion can give a site a gradient or an asymmetry that the structure's symmetry forbids. Where it makes a site's atoms differ, the largest is given. An NQR line leaves out the hyperfine field of that order, which would split it.", "The remaining notes are on the crystal's structure and ground state.", "r²SCAN puts the magnetic metals Cr, Fe and Co too low in energy beside many of their compounds, so one that has been made can seem unstable, most of all where that element is among its competing phases.", "r²SCAN can give a metal moments that are too large, or that the real one lacks, and can choose the wrong order."], "caution": "The crystal's structure or ground state is in some doubt; see the notes after the results.", "structure": {"cell": {"a": 3.25, "c": 16.396}, "sites": [["Hf", "1a", 0, 0, 0], ["Hf", "2g", 0, 0, 0.2026], ["Hf", "2g", 0, 0, 0.4058], ["Co", "1d", 0.5, 0.5, 0.5], ["Zn", "2h", 0.5, 0.5, 0.1012], ["Zn", "2h", 0.5, 0.5, 0.3043]], "relaxed_in": "r²SCAN", "starting_structure": "a guess, made by putting other elements into a known structure and scaling its cell"}, "values": {"sites": {"Hf1": {"Vzz_1e21_V_per_m2": 0.0}, "Hf2": {"Vzz_1e21_V_per_m2": 0.03}, "Hf3": {"Vzz_1e21_V_per_m2": 1.34, "asymmetry": 0.0, "isotope": "177Hf", "quadrupole_coupling_size_MHz": 109, "highest_NQR_line_MHz": 23.4}, "Co": {"Vzz_1e21_V_per_m2": -2.01, "asymmetry": 0.0, "Vzz_axis": "along c", "isotope": "59Co", "quadrupole_coupling_size_MHz": 20.4, "highest_NQR_line_MHz": 4.38}, "Zn1": {"Vzz_1e21_V_per_m2": 0.14, "asymmetry": 0.0, "isotope": "67Zn", "quadrupole_coupling_size_MHz": 0.409, "highest_NQR_line_MHz": 0.123}, "Zn2": {"Vzz_1e21_V_per_m2": -0.17, "asymmetry": 0.0, "isotope": "67Zn", "quadrupole_coupling_size_MHz": 0.501, "highest_NQR_line_MHz": 0.15}}}, "ground_state": {"method": "r²SCAN", "program": "dft", "energy_above_hull_meV_per_atom": 21, "magnetic_order": "ferromagnetic", "kind_of_order_is_decided_in_this_method": false}, "notes_on_the_results": {"notes": ["By Löwdin's projections, Co's d orbitals hold 7.73 electrons, and dxy + dx²−y² − (dxz + dyz)/2 − dz² is −0.04, with z along the axis of Vzz. These counts move charge from anions to cations, so they compare only between sites with like neighbours, and to about 0.03 electron. A positive imbalance makes Vzz more positive, but uneven p orbitals, which aren't counted, often outweigh it.", "At Hf1, Vzz is under 0.005 in size, and is counted as zero.", "At Hf2, Hf3, Zn1 and Zn2, a coarser mesh of k-points may change the gradient by up to a quarter, or by 0.04 × 10²¹ V/m² where it is small.", "At Hf2 the asymmetry comes out as 0.00, and 177Hf's coupling and highest NQR line as 2.67 and 0.572 MHz. Only Vzz is given as a value, and it shows only that the gradient is near zero, since in a metal so small a one may be mostly the k-mesh's noise.", "The remaining notes are on the crystal's structure and ground state.", "The magnetic order is undecided, since the lowest states are too close to rank with confidence."]}, "run_times": {"this_property": ["r²SCAN single point with electric field gradients, 2 runs (10 atoms, spin-polarised): 47 s (1,176 k-points) and 96 s (2,352 k-points) on 16 vCPUs (AMD EPYC).", "r²SCAN single point (10 atoms, 512 k-points, spin-polarised): 37 s on 16 vCPUs (AMD EPYC).", "Together these used 48 vCPU-minutes."]}}